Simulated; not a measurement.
{"formula": "CdGaSbSe", "space_group": "R3m", "property": "point defect", "of": {"defect": "Sb on Se's site"}, "method": {"name": "HSE06 supercell at one k-point, with the atoms held where r²SCAN+rVV10 left them after a search in PBEsol, and corrected for its size", "program": "VASP 6.6.1, with our DFT code for the band gap and the permittivities, and pydefect 0.10.1 for the correction"}, "notes": ["Charges from +1 to −1 were calculated, in a supercell of 48 atoms whose images lie 11.4 Å apart. There, at one mean-value k-point, away from Γ, VASP relaxed eight defect structures with PBEsol, and then, with r²SCAN+rVV10, the best at each charge that the defect held. A relaxation stops, often at its first step in the second functional, once it is predicted to gain under 4 meV more in the first or 8 meV in the second, and that gain is counted. One that runs out of steps may have up to 50 meV left. The size correction (after Kumagai and Oba) uses a static permittivity of 12.5 to 12.9 by axis.", "Only the nearest neighbours are listed, so longer bonds may be left out.", "The remaining notes are on the crystal's structure and ground state.", "Without spin–orbit coupling, a narrow gap in r²SCAN+rVV10 of a compound of Sb, Te, Hg or Tl can be too wide as well as too narrow.", "With spin–orbit coupling a gap in r²SCAN+rVV10 is usually too narrow, so it needn't be nearer the real one than the gap without."], "caution": "Some of these results are doubtful; see the notes after them.", "structure": {"cell": {"a": 4.305, "c": 21.238}, "sites": [["Cd", "3a", 0, 0, 0], ["Ga", "3a", 0, 0, 0.4956], ["Sb", "3a", 0, 0, 0.8692], ["Se", "3a", 0, 0, 0.3799]], "relaxed_in": "r²SCAN+rVV10", "starting_structure": "a guess, made by putting other elements into a structure that a learned potential had relaxed, and scaling its cell"}, "values": {"host_band_gap_eV": 0.97, "stable_charges": [0, -1], "transition_levels": [{"charges": "0/-1", "above_valence_band_eV": null, "below_conduction_band_eV": null}]}, "ground_state": {"method": "r²SCAN+rVV10", "program": "our DFT code", "energy_above_hull_meV_per_atom": 13, "magnetic_order": "none"}, "notes_on_the_results": {"notes": ["VASP then ran HSE06 on two of the defect's structures and on the perfect cell, with the atoms held. Those are the states that were stable in r²SCAN or might become so, and the hybrid hasn't tested any other charge. The valence-band top is the perfect cell's highest level, moved by r²SCAN's step from its k-point to the true top, and the gap of 1.0 eV is HSE06's by our DFT code. These values leave out spin–orbit coupling, which narrows the ground state's gap by 0.20 eV.", "A carrier is widely spread in the hybrid. In so small a cell its exchange with itself and the size correction then make its level too deep, so that isn't settled. In our tests such acceptors came out 0.15 to 0.35 eV deeper than measured.", "As the Fermi level rises through the gap, the defect's charge goes from 0 to −1. (0/−1) isn't settled, and came out 0.08 eV above the valence-band top and 0.88 eV below the conduction-band bottom. No positive state was found to be stable in the gap.", "Counting from the valence-band top, the study from r²SCAN+rVV10's energies, in the same gap, has (0/−1) shallow, about 0.026 eV from the valence-band top by a hydrogen-like model.", "At a charge of −1, it has 1 Ga at 2.54 Å and 3 Cd at 2.71 Å, where Se had 1 Ga at 2.46 Å and 3 Cd at 2.68 Å. At a charge of 0, with one unpaired electron and 34% of the atoms' spin on three Sb, it has 1 Ga at 2.56 Å and 3 Cd at 2.71 to 2.74 Å, where Se had 1 Ga at 2.46 Å and 3 Cd at 2.68 Å.", "At a charge of 0 a carrier has a wide orbital, which in so small a cell gains up to 0.10 eV too much by exchange with itself, so it may be bound that much less."], "on_the_method": {"known_error": "This sort of defect wasn't checked systematically, but donors' levels deeper than 0.1 eV were 0.3 eV from measured ones on average, and anion vacancies' 0.5 eV."}}, "run_times": {"this_property": ["Our DFT code, r²SCAN single point, 2 runs (4 atoms): 6 s (108 k-points) and 8 s (392 k-points) on 4 vCPUs (AMD EPYC).", "Our DFT code, r²SCAN single point with band energies, 4 runs (4 atoms, 196 k-points): from 7 s (bands at 21 k-points) to 24 s (bands at 150 k-points) on 4 vCPUs (AMD EPYC), summing to 47 s.", "Our DFT code, HSE06 single point with band energies (4 atoms, 196 k-points, bands at 3 k-points): 65 s on 16 vCPUs (AMD EPYC).", "Our DFT code, r²SCAN single point with band energies (4 atoms, 196 k-points, bands at 4 k-points): 8 s on 4 vCPUs (AMD EPYC).", "Our DFT code, r²SCAN DFPT Γ-point phonons, permittivity and Born charges with their ground state (4 atoms, 392 k-points, further k-points of its own for the field's response): 49 s on 16 vCPUs (AMD EPYC).", "pydefect, finite-size charge corrections, 8 runs: 2 s each on 4 vCPUs, summing to 16 s.", "Its runs, timed or not, include those on the perfect crystal, and the semilocal search for the defect's structures."]}}